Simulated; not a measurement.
{"formula": "K2GaCl4F", "space_group": "P4/mmm", "property": "orbital make-up of the electronic states", "method": {"name": "r²SCAN+rVV10, with Löwdin's projections of the states", "program": "our DFT code", "known_error": "In our tests on 61 crystals, our DFT code and VASP agreed within 0.05 eV on a centre and 1 point on a share nine times in ten, but another choice of orbitals often changes a share by 10 to 60% of itself, and typically moves a centre by 0.1 eV, or by 0.3 for an early metal's d and 0.7 for a metal's p."}, "notes": ["Our DFT code projects the states on free atoms' orbitals, made orthogonal by Löwdin's method, and our own script averages over energy, so counts and shares are approximate.", "A shell's centre is the mean energy of the middle 80% of its filled states, over all its element's atoms, and its marks are the means around their 10% and 90% points. Its count includes its share of the bonds, so a formally empty shell has one too.", "What a shell has below the lowest energy that is counted, as in the 2s bands of N, O and F, is left out, so its count can be short.", "Energies are from the valence-band top, and states are counted down to −12 eV, or −17 for K 3p and Ga 4s. A shell may have gaps between its marks, so its centre is a mean and needn't be a level. Weight in a distant band can pull a mark far out, and the centre too.", "The shares of the highest filled and the lowest empty state are means over any states that are degenerate with them. Those within 0.3 eV can differ, since a flatter band nearby can outweigh that state.", "The rest of the states lies in shells that aren't named, such as most elements' outer s, or in no orbital, as between the atoms. Most metals' empty p shells aren't projected on, so their neighbours' counts and shares take in part of that weight.", "The remaining notes are on the crystal's structure and ground state.", "The gap of a halide in r²SCAN+rVV10 is typically 25 to 35% too narrow, by our tests."], "structure": {"cell": {"a": 7.043, "c": 3.965}, "sites": [["K", "2e", 0, 0.5, 0.5], ["Ga", "1a", 0, 0, 0], ["Cl", "4j", 0.2347, 0.2347, 0], ["F", "1b", 0, 0, 0.5]], "relaxed_in": "r²SCAN+rVV10", "starting_structure": "a calculated one, made by putting other elements into a structure from the Materials Project or the Crystallography Open Database and relaxing it with the learned potential PET-OMat"}, "values": {"filled_shells": {"K 3p": {"electrons_per_atom": 6.0, "centre_eV": -11.19, "lower_mark_eV": -11.3, "upper_mark_eV": -11.1}, "Ga 4s": {"electrons_per_atom": 0.7, "centre_eV": -6.82, "lower_mark_eV": -14.3, "upper_mark_eV": -3.4}, "Ga 4p": {"electrons_per_atom": 0.8, "centre_eV": -3.15, "lower_mark_eV": -5.2, "upper_mark_eV": -1.8}, "Cl 3p": {"electrons_per_atom": 5.5, "centre_eV": -1.26, "lower_mark_eV": -2.9, "upper_mark_eV": -0.5}, "F 2p": {"electrons_per_atom": 5.6, "centre_eV": -3.48, "lower_mark_eV": -6.1, "upper_mark_eV": -1.6}}, "shares_within_0.3_eV_of_the_valence_band_top_percent": {"Cl 3p": 99, "the rest": 1}, "shares_within_0.3_eV_of_the_conduction_band_bottom_percent": {"Ga 4s": 41, "Cl 3p": 28, "the rest": 30}, "shares_of_the_highest_filled_state_percent": {"Cl 3p": 100}, "shares_of_the_lowest_empty_state_percent": {"Ga 4s": 39, "Cl 3p": 27, "the rest": 34}}, "ground_state": {"method": "r²SCAN+rVV10", "program": "our DFT code", "energy_above_hull_meV_per_atom": 10, "magnetic_order": "none"}, "notes_on_the_results": {"notes": ["The highest energy at which K 3p holds most of the states is −11.04 eV, and the next band begins 4.35 eV above that."]}, "run_times": {"this_property": ["Our DFT code, r²SCAN+rVV10 single point with density of states (8 atoms, 112 k-points, 896-point k-mesh for the density of states): 10 s on 16 vCPUs (Intel Xeon)."]}}